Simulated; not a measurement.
{"formula": "YbAs", "space_group": "Fm-3m", "property": "relaxed structure and ground state", "method": {"name": "SCAN", "program": "VASP 6.6.1", "in_general": "The crystal is relaxed with density functional theory in VASP, a plane-wave PAW code, using SCAN, a meta-GGA functional, with spin. DFT starts from a learned potential's guess (PET-MAD or PET-OMat) where that lies near the starting structure, and from the starting structure too where the guess goes far. A few collinear magnetic orders are tried wherever a moment survives, and the relaxation keeps the starting symmetry unless such an order lowers it. All this is at 0 K, for perfectly ordered crystals, without zero-point energy, spin–orbit coupling, a Hubbard U or long-range dispersion forces. VASP gives the energies, forces and stresses, and our own optimiser moves the atoms and the cell, with the stress corrected for the finite cutoff."}, "notes": ["Yb's 4f electrons are in the valence. Functionals often place such levels poorly, and we haven't tested SCAN on them."], "structure": {"cell": {"a": 5.74}, "sites": [["Yb", "4a", 0, 0, 0], ["As", "4b", 0.5, 0.5, 0.5]], "relaxed_in": "SCAN", "starting_structure": "a measured one from the Crystallography Open Database", "before_relaxation": {"space_group": "Fm-3m", "cell": {"a": 5.698}, "sites": [["Yb", "4a", 0, 0, 0], ["As", "4b", 0.5, 0.5, 0.5]]}}, "values": {"volume_Å3_per_atom": 23.64, "density_g_per_cm3": 8.71, "formation_energy_eV_per_atom": -1.301, "band_gap_eV": 0.0, "magnetic_order": "none"}, "measured": ["Measured at an unlisted temperature: a = 5.698 Å (Wyckoff, Crystal Structures, volume 1, 1963; COD 9008770). The relaxed volume is 2.2% larger."], "notes_on_the_results": {"notes": ["Relaxed YbAs: space group Fm-3m, 2 atoms in the primitive cell, 23.64 Å³ per atom, 8.71 g/cm³", "Neighbours: Yb has 6 As at 2.87 Å [YbAs₆ octahedron]. As has 6 Yb at 2.87 Å.", "Formation energy: −1.301 eV per atom, from fcc Yb (space group Fm-3m) and grey As (space group R-3m).", "Magnetism: no moments. Weak ones appear on a coarse mesh of k-points, but not on the finest.", "Band gap (SCAN): none, so it is a metal. The density of states at the Fermi level, averaged over about 0.1 eV, is 1.56 per eV per atom."]}, "run_times": {"this_calculation": ["VASP, SCAN single point, 5 runs (light settings): from 52 s (2 atoms, 5×5×5 k-mesh, spin-polarised) to 8.3 min (4 atoms, 512 k-points, spin-polarised) on 4 vCPUs, summing to 18 min.", "The learned potential PET-OMat, finite-difference Hessian to precondition DFT's relaxation, 5 runs: from 7 s (4 atoms) to 10 s (2 atoms) on 4 vCPUs (AMD EPYC), summing to 43 s.", "VASP, SCAN relaxation, 2 runs (2 atoms): 7.9 min (14×14×14 k-mesh, 3 steps) and 18 min (1,024 k-points, spin-polarised, 5 steps) on 4 vCPUs (AMD EPYC).", "VASP, SCAN relaxation, 5 runs (spin-polarised): from 5.3 min (2 atoms, 13×13×13 k-mesh, 3 steps) to 1.7 h (4 atoms, 1,372 k-points, 5 steps) on 16 vCPUs (Intel Xeon), summing to 2.2 h.", "VASP, SCAN single point with band energies (2 atoms, 1,024 k-points, bands at 96 k-points): 3.0 min on 4 vCPUs (Intel Xeon).", "Together these used 39 vCPU-hours."]}}